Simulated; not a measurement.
{"formula": "Au", "space_group": "Fm-3m", "property": "relaxed structure and ground state", "method": {"name": "LDA", "program": "dft", "in_general": "The crystal is relaxed with density functional theory in a plane-wave PAW code, using LDA, the local density approximation, with spin. DFT starts from a learned potential's guess (PET-MAD or PET-OMat) where that lies near the starting structure, and from the starting structure too where the guess goes far. A few collinear magnetic orders are tried wherever a moment survives, and the relaxation keeps the starting symmetry unless such an order lowers it. All this is at 0 K, for perfectly ordered crystals, without zero-point energy, spin–orbit coupling, a Hubbard U or long-range dispersion forces."}, "structure": {"cell": {"a": 4.047}, "sites": [["Au", "4a", 0, 0, 0]], "relaxed_in": "LDA", "starting_structure": "a measured one from the Crystallography Open Database", "before_relaxation": {"space_group": "Fm-3m", "cell": {"a": 4.072}, "sites": [["Au", "4a", 0, 0, 0]]}}, "values": {"volume_Å3_per_atom": 16.57, "density_g_per_cm3": 19.74, "formation_energy_eV_per_atom": 0.0, "band_gap_eV": 0.0, "magnetic_order": "none"}, "measured": ["Measured at 293 K: a = 4.072 Å (Suh et al., Journal of Materials Science, 1988; COD 9013035). The relaxed volume is 1.8% smaller."], "notes_on_the_results": {"notes": ["Relaxed Au: space group Fm-3m, 1 atom in the primitive cell, 16.57 Å³ per atom, 19.74 g/cm³", "Neighbours: Au has 12 Au at 2.86 Å [cuboctahedron].", "Formation energy: 0.000 eV per atom, from fcc Au (space group Fm-3m).", "Magnetism: no moments. No lower state came from starting with parallel spins.", "Band gap (LDA): none, so it is a metal. The density of states at the Fermi level, averaged over about 0.1 eV, is 0.28 per eV per atom."]}, "run_times": {"this_calculation": ["LDA single point, 3 runs (1 atom): from 1 s (8×8×8 k-mesh, spin-polarised) to 2 s (15×15×15 k-mesh, spin-polarised, light settings) on 4 vCPUs (Intel Xeon), summing to 4 s.", "LDA relaxation, 2 runs (1 atom): 4 s (17×17×17 k-mesh, 6 steps) and 5 s (23×23×23 k-mesh, 4 steps) on 4 vCPUs (Intel Xeon).", "LDA single point with band energies (1 atom, 14×14×14 k-mesh, bands at 376 k-points): 1 s on 4 vCPUs (Intel Xeon).", "Together these used 56 vCPU-seconds."]}}